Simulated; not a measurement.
{"formula": "ScNiGaN", "space_group": "P4/nmm", "property": "optical response and colour of a metal", "method": {"name": "r²SCAN", "program": "dft", "known_error": "In our tests on 21 metals, its reflectance near 633 nm missed the measured one by 4 percentage points in the median, but by 19 to 28 in copper, TiN and AuAl₂, and in an earlier test by 38 in VN."}, "notes": ["The spectrum is that of independent particles, without local fields or spin–orbit coupling. The free electrons' damping isn't calculated, but taken as 0.1 eV. The transitions between bands are smeared by 0.1 eV, and their lifetimes, which would smooth peaks and dips, are left out.", "A reflectance is a flat surface's at normal incidence, and the colour is that of its mirror reflection in daylight. They and ε are means over polarisations. The film is free-standing and has that mean ε, and the sunlight is AM1.5G. The sphere is far smaller than the wavelength, and a value for a range is a mean over photon energy. The dip is the lowest clear local minimum from 390 to 750 nm, and its place is only rough.", "The lowest plasmon is taken as the first energy at which ε₁ rises through zero with an ε₂ under 2, or under 5 if that zero is sharp. The strongest peak of energy loss can lie far higher. Over 8 eV ε₁ often grazes zero, so the plasmon can be many eV wide, and another zero could have counted. Its energy hasn't been tested against measurement."], "caution": "The crystal's structure or ground state is in some doubt; see the notes after the results.", "values": {"unscreened_plasma_energy_of_free_electrons_eV": 4.1, "least_unscreened_plasma_energy_over_polarisations_eV": 3.57, "polarisation_of_plasmon_and_onset": "across c", "lowest_plasmon_eV": 11.41, "interband_onset_eV": null, "reflectance_percent": {"450 nm": 38, "550 nm": 42, "633 nm": 42, "650 nm": 41}, "permittivity_at_633_nm": {"ε1": 5.4, "ε2": 16}, "dip_in_reflectance": {"wavelength_nm": 730, "reflectance_percent": 38}, "interband_ε2": {"0.5 eV": 22, "0.75 eV": 14, "1 eV": 10, "1.25 eV": 11, "1.5 eV": 9.9, "2 eV": 16, "3 eV": 9.8, "5 eV": 6.9}, "colour_CIELAB": {"L*": 71, "a*": 1, "b*": 5, "C*": 5}, "sunlight_absorbed_by_an_opaque_piece_percent": 52, "daylight_through_a_10_nm_film_percent": 33, "width_of_hyperbolic_range_eV": 0.0, "absorption_of_a_small_sphere_in_water_um2_per_um3": {"400 to 700 nm": 17, "700 to 1350 nm": 11}, "mean_interband_ε2_from_800_to_2500_nm": 12}, "structure": {"origin_choice": 2, "cell": {"a": 3.341, "c": 9.269}, "sites": [["Sc", "2c", 0.25, 0.25, 0.3842], ["Ni", "2a", 0.75, 0.25, 0], ["Ga", "2c", 0.25, 0.25, 0.8226], ["N", "2c", 0.25, 0.25, 0.61]], "relaxed_in": "r²SCAN", "starting_structure": "a guess, made by putting other elements into a structure that a learned potential had relaxed, and scaling its cell"}, "ground_state": {"method": "r²SCAN", "program": "dft", "energy_above_hull_meV_per_atom": 364, "magnetic_order": "none"}, "notes_on_the_results": {"notes": ["The free electrons' plasma energy is 4.10 eV (4.3 across c and 3.6 along c). The plasmon is given for light polarised across c, where the crystal conducts best. That polarisation's ε₁ first rises through zero at 1.45 eV, but with an ε₂ of 8.0 that is too damped to count as a plasmon. The lowest zero that is sharp, or has little loss, is the plasmon at 11.41 eV.", "Up to 8 eV, the mean ε₂ of the transitions between bands has local peaks of 16 at 2.0 eV and 12 at 3.8 eV. For light polarised across c, the ε₂ of the transitions between bands is already over 1 at 0.3 eV, the lowest energy that is looked at, so no onset is given. A clear window, in which it stays under 1 just above the plasmon, is looked for only where the plasmon lies under 5 eV.", "At 633 nm, by axis, ε is 3.9 + 9.1i across c and 8.5 + 30i along c. Depending on the polarisation, it reflects 35% across c and 57% along c, a contrast of 22 points.", "Between 0.5 and 5 eV, a small sphere of it in water absorbs with its most prominent peak at 3.12 eV, where its cross-section for each volume is 27 μm² per μm³ and ε is 0.61 + 6.8i for the polarisation that absorbs most. By 5 eV that cross-section has risen further, to 60. The sphere's plasmon needs ε₁ near −3.5 and a small ε₂.", "From 3.85 eV to 5.29 eV, ε₁ is negative for one polarisation and positive for another, and that is the widest of several such stretches. But to count as hyperbolic it has to be larger in size than ε₂ in both, and no such range is 0.05 eV wide. Within that stretch it comes nearest at 4.44 eV, where ε is 2.5 + 7.6i across c and −3.0 + 5.8i along c.", "The remaining notes are on the crystal's structure and ground state.", "The crystal's relaxation moved far from the starting structure."]}, "run_times": {"this_property": ["r²SCAN single point with independent-particle optics (8 atoms, 588 k-points, 147-point k-mesh for the optics, 104 bands, k·p interpolation between the k-points): 50 s on 4 vCPUs (AMD EPYC)."]}}